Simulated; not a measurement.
{"material": "amorphous SiO₂/largely crystalline HfO₂ with an oxide layer of 50% Ga and 50% Ti", "family": "dipole layers between amorphous silica and largely crystalline hafnia", "design": {"dopant": "Ga", "codopant": "Ti", "share": 50}, "added_cations_1e14_per_cm2": {"Ga": 3.63, "Ti": 3.63}, "method": "Learned potentials made this structure. NEP89 quenched the two films, and PET-MAD relaxed them, and then, with every mass set to 25 u, melted the middle of the stack at 5000 K, held it at 3200 K for 4.5 ps, cooled it to 1400 K in 9 ps and then to 100 K, and relaxed it. r²SCAN at 500 eV (PAW, Γ point, dipole correction) then relaxed it for up to 12 steps, towards 0.12 eV/Å. Atoms tagged 0 stayed where the potentials put them, and those tagged 2 moved as one body. The undoped stacks' and crystalline oxides' values were calculated beforehand in the DFT code, with the same PAW files. A threshold shift is the vacuum step of a blank, which is the same stack with a layer of HfO₂, less this stack's.", "check_against_measurements": "This method missed its check: for six elements, differences between mean shifts were 0.32 V off, where 0.25 was allowed and predicting no change gives 0.44. That supports a large change's direction, and not its size. The other quantities are unchecked. No measured shift was compared for Ga. Measured with Ti alone, in other stacks: about +0.25 V for 1 nm of its oxide (Maeng et al., Applied Physics Letters 96, 082905, 2010).", "limits": "There is no silicon channel, gate metal or fixed charge, and the layer was put at the interface by hand. The potentials have no explicit long-range electrostatics. PET-MAD's energies favour large dipoles more than r²SCAN's do, so it probably exaggerates differences between layers. The slab's free faces can set its gap. The melt's height is fixed by an assumed volume for each oxide, which the added thickness mostly repeats.", "note": "This is one small glass. Its step scatters from glass to glass by 0.6 to 1.2 V, depending on the layer, so only the mean of many is a prediction. A state's shares are as the DFT code divides it among the atoms, and another division would give other shares.", "zero_of_the_shifts": "The blank only adds HfO₂ to HfO₂, which should shift nothing, yet its vacuum step lies 0.26 ± 0.05 V from that of the stack with no layer, for an unknown cause. So the zero of these shifts is unsure by about that much, and those from the blank were mostly more negative than the measured ones.", "threshold_shift_of_all_cells_V": {"mean": 0.102, "standard_error": 0.063, "cells": 127, "mean_from_the_stack_with_no_layer": 0.364}, "r2SCAN": {"vacuum_step_hafnia_less_silica_eV": -2.919, "slab_gap_eV": 2.733, "highest_filled_state_shares": {"O": 0.95, "Si": 0.04, "Hf": 0.0, "Ti": 0.0, "Ga": 0.01}, "lowest_empty_state_shares": {"O": 0.2, "Si": 0.0, "Hf": 0.05, "Ti": 0.75, "Ga": 0.0}, "threshold_shift_V": 1.968, "largest_force_left_eV_per_angstrom": 0.093, "dopants": {"Ga": {"effective_coordination_number": 3.91, "oxygen_bond_angstrom": 1.853, "share_of_its_oxygens_on_Si": 0.53, "share_of_its_oxygens_on_Hf": 0.4}, "Ti": {"effective_coordination_number": 4.42, "oxygen_bond_angstrom": 1.877, "share_of_its_oxygens_on_Si": 0.28, "share_of_its_oxygens_on_Hf": 0.61}}, "Si_O_Si_bridges": 39, "oxygens_on_one_Si": 18, "O_O_bonds": 0}, "structure_from_the_learned_potentials": {"cell_angstrom": [10.5, 10.5, 29.0], "elements": "O O O O Si O O Si O O O Si O O Si O O Si O O O O O O O O O O Si O Si O Si O O Si O Si O O O O Si O Si O O Si O O Si Si Si O O Si O O O O O Si Si O Si Si O Si Si Si O O O O O O O O O O Hf Hf Hf Hf Hf O Hf O O Hf Hf O O O O O O O O Hf O O O Hf Hf O Hf O O Hf Hf O Hf O O Hf O O O O O O Hf O O Hf Hf Hf O O Hf Hf Hf O Hf O O O O O O O O O O O O O Ti O Ga Ga Ti O O O Ga O Ga Ti O O Ti O O O", "tags": "0100001010110000100011001011011001110111011010101010100011111110001101102121212122212111221212222211221212211112222121111221121121112222111112211111111111111111111111", "positions_angstrom": [[1.927, 1.31, 7.747], [7.99, 8.555, 19.21], [3.949, 4.829, 5.976], [0.362, 1.265, 5.626], [1.901, 1.433, 6.114], [4.692, 8.739, 5.492], [2.987, 3.812, 9.914], [2.369, 4.428, 6.106], [9.616, 2.633, 13.139], [0.579, 6.617, 7.55], [1.231, 4.166, 11.925], [4.544, 4.21, 9.72], [9.398, 4.539, 7.327], [5.057, 4.369, 8.177], [8.849, 8.543, 6.172], [2.846, 0.21, 5.6], [1.437, 8.559, 11.605], [0.757, 1.27, 8.864], [10.086, 7.746, 5.45], [2.122, 8.178, 5.971], [7.234, 8.029, 13.766], [9.075, 5.897, 12.402], [7.41, 8.107, 5.539], [7.438, 3.297, 8.552], [7.649, 1.54, 10.572], [5.612, 6.641, 6.786], [4.876, 7.869, 9.604], [2.758, 6.255, 11.98], [5.364, 5.053, 6.746], [10.486, 0.273, 12.08], [3.698, 10.224, 14.569], [6.166, 9.104, 7.61], [8.04, 3.655, 7.075], [4.002, 1.313, 14.577], [0.45, 5.028, 9.661], [8.681, 8.206, 9.363], [9.86, 1.13, 8.059], [0.501, 9.706, 10.963], [6.316, 10.147, 12.403], [0.694, 2.53, 9.865], [2.357, 2.89, 5.552], [7.409, 8.958, 9.942], [8.132, 5.806, 11.013], [6.804, 4.389, 6.265], [2.829, 2.446, 14.467], [1.598, 4.3, 7.562], [6.814, 6.639, 11.379], [5.981, 8.136, 6.302], [4.884, 7.904, 12.256], [1.528, 5.65, 5.351], [9.332, 9.271, 18.691], [9.491, 1.085, 6.472], [7.16, 2.971, 10.102], [8.904, 10.156, 6.02], [3.611, 9.394, 7.798], [0.962, 7.053, 6.032], [6.264, 3.92, 16.923], [9.892, 8.85, 10.195], [8.706, 6.582, 9.726], [1.211, 0.032, 9.782], [7.955, 4.211, 10.881], [5.971, 8.878, 13.268], [5.329, 7.006, 10.877], [8.875, 8.168, 7.746], [4.966, 9.235, 8.689], [0.256, 5.11, 8.065], [5.554, 3.122, 10.36], [0.088, 1.341, 13.316], [3.306, 9.262, 6.198], [1.428, 3.892, 10.336], [5.16, 0.002, 9.638], [8.444, 2.309, 6.252], [2.489, 6.542, 23.587], [1.12, 3.169, 18.77], [2.484, 1.292, 23.59], [3.845, 2.8, 18.371], [5.986, 8.982, 23.645], [9.217, 2.552, 18.952], [4.234, 1.332, 21.635], [6.046, 2.572, 19.55], [9.487, 5.17, 22.115], [4.237, 2.585, 23.219], [0.738, 7.834, 23.217], [0.321, 9.577, 15.809], [7.735, 7.835, 23.217], [4.087, 5.251, 17.945], [0.401, 6.199, 15.91], [9.439, 0.109, 19.75], [7.736, 1.334, 21.635], [0.737, 2.584, 23.218], [0.669, 1.352, 19.324], [2.487, 8.982, 23.649], [2.464, 0.449, 19.916], [0.738, 4.056, 21.829], [0.733, 1.333, 21.633], [2.487, 3.733, 23.647], [9.485, 6.539, 23.587], [7.734, 6.584, 21.632], [5.071, 9.288, 14.614], [6.072, 9.111, 18.223], [5.985, 6.541, 23.587], [9.487, 3.73, 23.64], [10.284, 7.951, 14.678], [2.489, 10.42, 22.12], [0.924, 6.713, 19.631], [5.986, 1.292, 23.59], [5.986, 5.171, 22.116], [5.708, 7.862, 19.754], [9.546, 5.63, 19.979], [7.59, 6.551, 19.427], [2.575, 9.266, 17.841], [7.736, 9.307, 21.829], [5.987, 10.421, 22.12], [9.487, 8.979, 23.641], [5.987, 3.732, 23.644], [7.631, 1.362, 19.404], [4.234, 6.582, 21.63], [8.718, 6.013, 15.285], [4.132, 7.868, 17.387], [0.607, 5.322, 14.073], [5.947, 5.296, 19.829], [4.236, 4.055, 21.83], [4.236, 7.833, 23.217], [5.988, 0.035, 20.04], [2.393, 5.513, 15.946], [7.737, 2.585, 23.218], [2.397, 4.051, 17.444], [4.35, 1.217, 19.52], [4.237, 9.305, 21.831], [0.795, 5.622, 17.981], [6.976, 5.735, 16.236], [4.129, 6.683, 19.421], [9.488, 10.42, 22.118], [0.74, 9.307, 21.831], [2.487, 5.17, 22.117], [7.736, 4.057, 21.828], [1.027, 0.195, 17.734], [2.781, 7.203, 14.245], [4.342, 10.318, 18.068], [2.532, 5.452, 20.053], [3.359, 3.816, 13.755], [9.487, 1.288, 23.59], [0.736, 6.581, 21.633], [1.288, 7.945, 16.821], [4.724, 5.567, 10.558], [2.609, 9.866, 15.757], [7.208, 0.27, 17.869], [9.33, 9.41, 17.102], [5.403, 3.953, 18.429], [3.031, 9.792, 13.176], [10.116, 4.317, 12.846], [3.802, 6.807, 15.851], [2.862, 8.058, 12.577], [5.359, 6.141, 15.259], [6.781, 7.255, 17.492], [10.218, 4.184, 16.515], [6.683, 0.007, 10.65], [8.199, 5.222, 17.991], [8.804, 7.189, 13.845], [2.399, 5.333, 13.429], [1.622, 1.848, 13.562], [2.359, 2.78, 15.983], [9.804, 4.239, 18.213], [0.026, 8.383, 19.228], [2.591, 8.011, 19.482], [10.208, 0.498, 14.646]]}, "structure_after_r2SCAN": {"cell_angstrom": [10.5, 10.5, 29.0], "elements": "O O O O Si O O Si O O O Si O O Si O O Si O O O O O O O O O O Si O Si O Si O O Si O Si O O O O Si O Si O O Si O O Si Si Si O O Si O O O O O Si Si O Si Si O Si Si Si O O O O O O O O O O Hf Hf Hf Hf Hf O Hf O O Hf Hf O O O O O O O O Hf O O O Hf Hf O Hf O O Hf Hf O Hf O O Hf O O O O O O Hf O O Hf Hf Hf O O Hf Hf Hf O Hf O O O O O O O O O O O O O Ti O Ga Ga Ti O O O Ga O Ga Ti O O Ti O O O", "tags": "0100001010110000100011001011011001110111011010101010100011111110001101102121212122212111221212222211221212211112222121111221121121112222111112211111111111111111111111", "positions_angstrom": [[1.927, 1.31, 7.747], [7.757, 8.099, 19.112], [3.949, 4.829, 5.976], [0.362, 1.265, 5.626], [1.901, 1.433, 6.114], [4.692, 8.739, 5.492], [2.983, 3.792, 9.93], [2.369, 4.428, 6.106], [9.504, 2.425, 13.073], [0.579, 6.617, 7.55], [1.144, 4.045, 11.909], [4.539, 4.191, 9.707], [9.398, 4.539, 7.327], [5.057, 4.369, 8.177], [8.849, 8.543, 6.172], [2.846, 0.21, 5.6], [1.52, 8.439, 11.434], [0.757, 1.27, 8.864], [10.086, 7.746, 5.45], [2.122, 8.178, 5.971], [7.076, 7.89, 13.869], [9.03, 5.796, 12.371], [7.41, 8.107, 5.539], [7.438, 3.297, 8.552], [7.617, 1.485, 10.57], [5.612, 6.641, 6.786], [4.885, 7.87, 9.615], [2.694, 6.059, 11.944], [5.364, 5.053, 6.746], [10.432, 0.056, 12.064], [3.514, 10.0, 14.644], [6.166, 9.104, 7.61], [8.04, 3.655, 7.075], [3.823, 1.089, 14.623], [0.455, 5.028, 9.664], [8.655, 8.145, 9.349], [9.86, 1.13, 8.059], [0.507, 9.586, 10.894], [6.268, 10.028, 12.445], [0.681, 2.519, 9.859], [2.357, 2.89, 5.552], [7.418, 8.908, 9.987], [8.091, 5.74, 10.983], [6.804, 4.389, 6.265], [2.678, 2.239, 14.457], [1.598, 4.3, 7.562], [6.792, 6.586, 11.411], [5.981, 8.136, 6.302], [4.804, 7.806, 12.272], [1.528, 5.65, 5.351], [9.077, 8.859, 18.597], [9.491, 1.085, 6.472], [7.142, 2.915, 10.084], [8.904, 10.156, 6.02], [3.611, 9.394, 7.798], [0.962, 7.053, 6.032], [5.949, 3.528, 16.81], [9.913, 8.691, 10.168], [8.619, 6.506, 9.674], [1.169, 0.002, 9.761], [7.952, 4.135, 10.893], [5.862, 8.779, 13.314], [5.321, 6.981, 10.869], [8.875, 8.168, 7.746], [4.966, 9.235, 8.689], [0.256, 5.11, 8.065], [5.545, 3.108, 10.358], [-0.022, 1.138, 13.283], [3.306, 9.262, 6.198], [1.42, 3.872, 10.312], [5.163, -0.014, 9.659], [8.444, 2.309, 6.252], [2.188, 6.099, 23.505], [0.799, 2.794, 18.696], [2.184, 0.85, 23.508], [3.536, 2.443, 18.377], [5.685, 8.539, 23.564], [8.932, 2.093, 18.842], [3.933, 0.889, 21.554], [5.779, 2.135, 19.426], [9.186, 4.728, 22.034], [3.936, 2.142, 23.138], [0.437, 7.391, 23.136], [0.131, 9.313, 15.76], [7.434, 7.392, 23.135], [3.851, 4.885, 17.882], [0.165, 5.923, 15.84], [9.151, -0.321, 19.686], [7.435, 0.892, 21.553], [0.436, 2.141, 23.136], [0.35, 0.979, 19.252], [2.186, 8.539, 23.567], [2.171, -0.004, 19.821], [0.437, 3.613, 21.748], [0.432, 0.89, 21.552], [2.186, 3.29, 23.565], [9.184, 6.096, 23.506], [7.433, 6.141, 21.551], [4.933, 9.141, 14.653], [5.79, 8.675, 18.154], [5.684, 6.098, 23.506], [9.186, 3.287, 23.559], [10.108, 7.682, 14.638], [2.188, 9.978, 22.039], [0.622, 6.306, 19.555], [5.685, 0.849, 23.508], [5.686, 4.728, 22.035], [5.466, 7.426, 19.703], [9.243, 5.226, 19.918], [7.31, 6.112, 19.345], [2.287, 8.917, 17.876], [7.435, 8.864, 21.748], [5.686, 9.978, 22.038], [9.186, 8.536, 23.559], [5.686, 3.29, 23.562], [7.351, 0.913, 19.315], [3.934, 6.139, 21.549], [8.491, 5.742, 15.231], [3.88, 7.509, 17.39], [0.46, 5.05, 14.046], [5.664, 4.854, 19.774], [3.935, 3.612, 21.748], [3.935, 7.39, 23.136], [5.704, -0.388, 19.971], [2.138, 5.234, 15.998], [7.436, 2.142, 23.136], [2.122, 3.741, 17.447], [4.065, 0.823, 19.442], [3.936, 8.862, 21.749], [0.436, 5.258, 17.89], [6.733, 5.333, 16.134], [3.861, 6.281, 19.369], [9.187, 9.977, 22.036], [0.44, 8.864, 21.749], [2.186, 4.727, 22.035], [7.435, 3.614, 21.747], [0.735, -0.141, 17.674], [2.602, 6.92, 14.226], [4.087, 9.932, 18.023], [2.224, 5.012, 19.947], [3.235, 3.621, 13.791], [9.186, 0.845, 23.508], [0.435, 6.138, 21.551], [1.065, 7.642, 16.784], [4.711, 5.553, 10.537], [2.427, 9.598, 15.814], [6.94, -0.185, 17.794], [9.102, 9.038, 17.015], [5.136, 3.545, 18.337], [2.827, 9.543, 13.274], [9.976, 4.115, 12.757], [3.558, 6.469, 15.833], [2.783, 7.853, 12.547], [5.121, 5.83, 15.21], [6.504, 6.806, 17.431], [9.931, 3.782, 16.393], [6.664, -0.057, 10.695], [7.893, 4.773, 17.91], [8.598, 6.976, 13.829], [2.257, 5.106, 13.36], [1.501, 1.673, 13.51], [2.145, 2.524, 15.962], [9.513, 3.801, 18.064], [-0.188, 8.026, 19.149], [2.316, 7.576, 19.461], [10.099, 0.278, 14.611]]}, "run_times": ["melt and quench of 2 cells with the learned potential PET-MAD, 64 runs (166 atoms): 3,446 to 5,649 s each on 4 vCPUs (AMD EPYC).", "r²SCAN relaxation, 128 runs (166 atoms): 92 to 744 s each on 16 vCPUs (AMD EPYC, Intel Xeon).", "HSE06 single point, 4 runs (166 atoms): 446 to 1,304 s each on 16 vCPUs (AMD EPYC, Intel Xeon)."]}